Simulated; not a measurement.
{"formula": "BaMn2As2", "space_group": "I4/mmm", "property": "relaxed structure and ground state", "method": {"name": "PBEsol", "program": "VASP 6.6.1", "in_general": "The crystal is relaxed with density functional theory in VASP, a plane-wave PAW code, using PBEsol, a GGA functional, with spin. DFT starts from a learned potential's guess (PET-MAD or PET-OMat) where that lies near the starting structure, and from the starting structure too where the guess goes far. A few collinear magnetic orders are tried wherever a moment survives, and the relaxation keeps the starting symmetry unless such an order lowers it. All this is at 0 K, for perfectly ordered crystals, without zero-point energy, spin–orbit coupling, a Hubbard U or long-range dispersion forces. VASP gives the energies, forces and stresses, and our own optimiser moves the atoms and the cell, with the stress corrected for the finite cutoff."}, "structure": {"cell": {"a": 4.006, "c": 13.026}, "sites": [["Ba", "2a", 0, 0, 0], ["Mn", "4d", 0, 0.5, 0.25], ["As", "4e", 0, 0, 0.3579]], "relaxed_in": "PBEsol", "starting_structure": "a calculated one from the Materials Project", "before_relaxation": {"space_group": "I4/mmm", "cell": {"a": 4.264, "c": 13.381}, "sites": [["Ba", "2a", 0, 0, 0], ["Mn", "4d", 0, 0.5, 0.25], ["As", "4e", 0, 0, 0.3619]]}}, "values": {"volume_Å3_per_atom": 20.9, "density_g_per_cm3": 6.31, "formation_energy_eV_per_atom": -0.606, "band_gap_eV": 0.0, "magnetic_order": "antiferromagnetic", "net_spin_moment_μB_per_formula_unit": 0.0, "largest_atomic_spin_moment_μB": 3.08}, "notes_on_the_results": {"notes": ["Relaxed BaMn₂As₂: space group I4/mmm, 5 atoms in the primitive cell, 20.90 Å³ per atom, 6.31 g/cm³", "Neighbours: Ba has 8 As at 3.38 Å [BaAs₈ cube]. Mn has 4 As at 2.45 Å and 4 Mn at 2.83 Å [MnAs₄ tetrahedron]. As has 4 Mn at 2.45 Å and 4 Ba at 3.38 Å. The shortest Ba–Mn distance is 3.82 Å.", "DFT ends in this structure both from the starting structure and from a learned potential's guess.", "Formation energy: −0.606 eV per atom, from bcc Ba (space group Im-3m), α-Mn (space group I-43m, taken as ferrimagnetic, unlike the real metal) and grey As (space group R-3m).", "Magnetism: antiferromagnetic, with no net moment. Spins are opposed in all of the Mn–Mn pairs at 2.83 Å and in none at 4.01 Å. The spins form alternating (101) layers, 1.9 Å apart. The moments within atomic spheres, whose radii are about 0.4 of each atom's shortest bond and so grow with it, are Mn ±3.08 μB.", "This is the lowest state found from 22 collinear starts. On one structure close to the final one, rougher runs with fewer k-points give the states these energies in meV per Mn, by the share of Mn–Mn pairs that are opposed: this order (all at 2.83 Å and all at 6.51 Å), −229; all at 2.83 Å and none at 6.51 Å, −196; half at 2.83 Å and half at 6.51 Å, −82; half at 2.83 Å and none at 6.51 Å, −45; parallel (2.0 μB on Mn), 0. With each relaxed and with the full k-points, this state lies 116 meV per Mn below parallel spins. The list leaves out further states, from +8.5 up.", "Band gap (PBEsol): none, as the valence and conduction bands overlap, by at least 0.04 eV. The density of states at the Fermi level, averaged over about 0.1 eV, is 0.10 per eV per atom."]}, "run_times": {"this_calculation": ["VASP, PBEsol single point, 31 runs: from 22 s (5 atoms, 36 k-points, spin-polarised, light settings) to 3.6 min (10 atoms, 128 k-points, spin-polarised, light settings) on 16 vCPUs, summing to 40 min.", "VASP, PBEsol single point, 3 runs (20 atoms, spin-polarised): from 2.4 min (64 k-points, light settings) to 6.8 min (128 k-points) on 32 vCPUs (Intel Xeon), summing to 14 min.", "The learned potential PET-OMat, finite-difference Hessian to precondition DFT's relaxation, 9 runs: from 7 s to 17 s (both of those: 5 atoms) on 4 vCPUs (Intel Xeon), summing to 1.7 min.", "VASP, PBEsol relaxation, 8 runs (spin-polarised): from 52 s (5 atoms, 72 k-points, 3 steps) to 14 min (10 atoms, 128 k-points, 5 steps) on 16 vCPUs, summing to 36 min.", "VASP, PBEsol relaxation (20 atoms, 64 k-points, spin-polarised, 5 steps): 14 min on 32 vCPUs (Intel Xeon).", "VASP, PBEsol single point with band energies (5 atoms, 512 k-points, bands at 461 k-points, spin-polarised): 3.4 min on 16 vCPUs (Intel Xeon).", "Together these used 36 vCPU-hours."]}}